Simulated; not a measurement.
{"material": "amorphous SnO₂", "defect": "Cl in place of O", "method": "These results are calculated by density functional theory, in the hybrid HSE06 unless a key names another functional. The film is modelled by 6 periodic cells, with no surface, which were chosen from 8 for a low energy and a wide gap. First the learned potential PET-MAD-S 1.6 quenched them from the melt at about 60 K/ps, with springs to keep hot anions from pairing. r²SCAN then aged each by keeping whichever of over 100 local disturbances lowered it, and r²SCAN+rVV10 relaxed it to zero stress. Plain r²SCAN then relaxed its atoms once more. Each site is a random O atom of a cell. The film only relaxes about the defect, and isn't melted or annealed with it, so an impurity that was there during growth may be bonded otherwise. Our plane-wave PAW DFT code relaxed each charge at fixed volume and spin, first in r²SCAN (500 eV) from distorted starts and from the neighbouring charges' structures, and then in HSE06 (450 eV) from the best of those, at the k-point (¼, ¼, ¼), with Γ too for the band edges. Spin–orbit coupling and zero-point motion are left out. Charged cells have Kumagai and Oba's correction, and vertical levels that of Gake et al., both in our own code, with the film's dielectric constants from perturbation theory in r²SCAN, at Γ in one to three of its cells.", "known_error": "In our tests, mostly on vacancies, H and main-group guests in oxides and nitrides, a site's thermodynamic level in HSE06 moved by 0.05 eV in VASP at the same structures (root mean square), by 0.2 in a cell four times as large, and by 0.2 with 60% more starts, which moved a mean of six sites by 0.1. Most hardly moved, and a few by 1 eV or more. Those starts moved HSE06's vertical levels by 0.4 eV, and formation energies in both HSE06 and r²SCAN by 0.2, apart from two sites in Si₃N₄. Where we compared them, HSE06's gaps of such cells lay from about 1.5 eV under measured ones (SiO₂ and AlN) to about 1 over (Nb₂O₅), so whether a level near an edge is in a real film's gap isn't settled.", "check_against_measurements": "In HSE06, eleven vertical levels in amorphous oxides were 0.9 eV from measured absorption, photoemission and detrapping energies (root mean square), which misses our bar of 0.6, though an absorption also has the attraction that these leave out. The error in a change was 1.2 eV, against 2.1 for predicting none. HSE06's thermodynamic levels in two silicate glasses failed against redox potentials in melts: under 80% of pairs were in order, and changes were worse than predicting none. A melt compensates each charge and these cells don't, and the errors follow the defect's charge, by about 1 eV for each unit.", "definitions": "A level is the Fermi level at which two relaxed charges are equal in energy, whatever barrier lies between them. A vertical level keeps the atoms of its first charge, and has no attraction between electron and hole. Each method's edges are its own highest filled and lowest empty levels of the same cell with nothing added. They can be tail states, and they and the film's own traps can lie on the miscoordinated atoms that a fast quench leaves. U is the level at which a charge gains an electron less that at which it loses one. It is given only at sites where every carrier is on or beside the defect, so its mean needn't be the difference of the mean levels. A carrier counts as spread if under about half of it lies in a sphere of 15 atoms' volume. So small a cell can't hold a shallow, hydrogen-like state. A state with no unpaired electron is spin-restricted. Each method has its own state of each charge, which is the lowest that it found, except that one with a spread carrier has to be 0.7 eV lower to count, and one with a carrier trapped elsewhere 0.5 eV. Charges that weren't tried can be lower, as the film itself can trap further carriers. A bond is any contact within 0.45 Å of the covalent radii's sum that no third atom bridges at over 80°. Formation energies have the Fermi level at the method's own valence edge, and exchange atoms with Cl₂ molecules and O₂ molecules. They leave out what the glass itself gained, where undoing the defect shows a gain. An atom's spin or share is that in its Voronoi cell.", "charges_tried": ["+1", "0", "−1"], "site": "3 of 6", "place_angstrom": [7.12, 10.46, 4.66], "bonds_of_the_O_that_was_there_in_r2scan": "Sn at 1.96, Sn at 1.98, Sn at 2.09 Å", "the_host_cells_atoms_by_number_of_bonds_in_r2scan": {"O": {"2": 6, "3": 63, "4": 1}, "Sn": {"5": 7, "6": 26, "7": 2}}, "structure_before_relaxing_made_from_the_r2scan_host": {"lattice_angstrom": [[11.055, -0.029, 0.294], [-0.033, 10.935, 0.009], [0.3, 0.011, 10.992]], "positions_angstrom": {"O1": [2.7, 7.37, 2.91], "O2": [2.78, 3.49, 9.49], "O3": [1.18, 5.95, 7.77], "O4": [7.9, 0.56, 2.01], "O5": [6.84, 5.52, 5.98], "O6": [4.8, 1.74, 8.73], "O7": [2.61, 1.46, 0.22], "O8": [8.23, 10.65, 9.56], "O9": [5.56, 3.01, 2.91], "O10": [2.59, 2.99, 2.46], "O11": [0.61, 1.98, 4.52], "O12": [7.83, 2.96, 0.97], "O13": [1.97, 9.09, 0.44], "O14": [7.21, 7.08, 8.13], "O15": [4.06, 9.74, 4.47], "O16": [9.7, 3.33, 2.94], "O17": [9.35, 5.8, 1.51], "O18": [0.13, 1.37, 2.03], "O19": [9.08, 8.6, 1.82], "O20": [4.28, 8.81, 1.6], "O21": [10.06, 2.0, 10.49], "O22": [0.79, 4.03, 0.92], "O23": [5.97, 6.22, 0.98], "O24": [1.01, 0.75, 8.56], "O25": [7.3, 2.16, 9.53], "O26": [8.16, 2.06, 5.32], "O27": [6.03, 9.34, 8.86], "O28": [4.52, 7.63, 10.32], "O29": [3.42, 7.42, 5.32], "O30": [0.66, 7.01, 1.48], "O31": [7.35, 5.45, 2.99], "O32": [8.42, 9.14, 6.77], "O33": [9.36, 4.67, 5.61], "O34": [11.0, 7.51, 10.44], "O35": [6.04, 3.33, 7.26], "O36": [6.68, 8.38, 2.82], "O37": [2.47, 0.24, 2.85], "O38": [9.8, 6.7, 7.44], "O39": [1.32, 10.71, 5.54], "O40": [7.27, 4.78, 9.84], "O41": [4.96, 6.11, 3.9], "O42": [10.12, 9.22, 8.73], "O43": [9.99, 0.81, 7.36], "O44": [6.08, 8.06, 5.68], "O45": [10.35, 4.78, 9.79], "O46": [9.61, 10.64, 4.34], "O47": [6.77, 0.32, 7.13], "O48": [5.82, 0.34, 11.05], "O49": [1.97, 8.74, 7.93], "O50": [0.37, 9.19, 2.78], "O51": [0.8, 8.02, 5.4], "O52": [0.29, 5.29, 3.59], "O53": [10.34, 10.58, 0.36], "O54": [3.63, 10.47, 9.78], "O55": [4.91, 3.15, 0.35], "O56": [4.92, 1.18, 5.28], "O57": [8.94, 3.64, 7.96], "O58": [3.32, 3.18, 4.81], "O59": [4.87, 0.6, 2.34], "O60": [3.58, 5.29, 1.36], "O61": [2.79, 1.67, 7.18], "O62": [4.0, 9.92, 7.06], "O63": [9.13, 7.14, 4.39], "O64": [0.76, 3.43, 7.0], "O65": [2.23, 6.09, 10.35], "O66": [4.82, 5.15, 9.44], "O67": [7.8, 7.72, 10.59], "O68": [3.83, 4.72, 6.84], "O69": [4.14, 7.02, 7.84], "Sn70": [6.36, 0.38, 9.14], "Sn71": [0.6, 0.09, 3.59], "Sn72": [5.4, 4.9, 2.38], "Sn73": [7.77, 3.66, 6.32], "Sn74": [5.52, 10.23, 5.81], "Sn75": [8.55, 0.24, 6.04], "Sn76": [9.24, 5.21, 3.61], "Sn77": [0.81, 7.29, 3.57], "Sn78": [3.79, 1.7, 3.6], "Sn79": [10.53, 4.81, 7.51], "Sn80": [4.91, 6.32, 6.04], "Sn81": [0.67, 3.3, 2.94], "Sn82": [11.03, 5.66, 0.33], "Sn83": [9.44, 1.77, 1.52], "Sn84": [8.13, 9.8, 3.11], "Sn85": [8.03, 7.24, 6.11], "Sn86": [2.89, 7.26, 0.87], "Sn87": [6.24, 6.55, 9.92], "Sn88": [2.47, 9.07, 5.92], "Sn89": [3.48, 10.6, 0.98], "Sn90": [10.24, 0.2, 9.46], "Sn91": [7.72, 7.06, 1.58], "Sn92": [4.29, 2.73, 6.44], "Sn93": [2.8, 3.56, 0.54], "Sn94": [4.01, 8.82, 8.76], "Sn95": [5.76, 3.44, 9.37], "Sn96": [8.09, 8.77, 8.82], "Sn97": [11.02, 8.85, 1.03], "Sn98": [0.84, 1.53, 6.55], "Sn99": [8.79, 3.51, 10.0], "Sn100": [0.28, 7.73, 8.12], "Sn101": [2.98, 5.4, 8.56], "Sn102": [2.83, 1.33, 9.2], "Sn103": [4.58, 8.09, 3.49], "Sn104": [6.19, 1.75, 1.34], "Cl105": [7.12, 10.46, 4.66]}}, "gap_in_hse06_ev": 2.38, "gap_in_r2scan_ev": 1.26, "levels": [{"charges": "+1/0", "above_valence_edge_in_hse06_ev": null, "below_conduction_edge_in_hse06_ev": null, "notes_on_hse06": ["Here there is no value, as a carrier is spread over the cell at charge 0."]}, {"charges": "0/−1", "above_valence_edge_in_hse06_ev": null, "below_conduction_edge_in_hse06_ev": null, "notes_on_hse06": ["Here there is no value, as a carrier is spread over the cell at charge 0 and −1."]}], "states_in_hse06": [{"charge": "+1", "unpaired_electrons": 0, "lowest_of_the_charges_tried_at_fermi_levels": "throughout the gap", "formation_energy_in_hse06_ev": 0.35, "formation_energy_in_r2scan_ev": 1.29, "correction_included_in_hse06_ev": 0.18, "bonds_of_the_added_Cl": "Sn at 2.42, Sn at 2.60, Sn at 2.68 Å", "unpaired_electrons_tried_in_either_method": [0], "starts": {"HSE06": 1, "r²SCAN": 6}, "largest_force_ev_per_angstrom": 0.021, "relaxed_positions_of_atoms_that_moved_over_0.15_angstrom": {"O1": [3.04, 7.48, 2.79], "O4": [7.89, 0.68, 1.8], "O5": [6.67, 5.53, 6.0], "O12": [7.87, 3.16, 0.93], "O15": [4.04, 9.39, 4.53], "O19": [9.13, 8.48, 1.67], "O20": [4.5, 8.92, 1.43], "O29": [2.87, 6.97, 5.4], "O30": [0.86, 6.98, 1.62], "O33": [9.18, 4.93, 5.58], "O36": [6.92, 8.25, 2.86], "O46": [9.69, 10.62, 4.7], "O50": [-0.06, 9.46, 2.68], "O51": [0.75, 8.25, 4.87], "O52": [0.38, 5.17, 3.7], "O53": [10.49, 10.53, 0.28], "O56": [4.73, 1.03, 5.31], "O58": [3.72, 3.33, 4.7], "O62": [3.85, 9.84, 7.02], "O63": [8.99, 7.34, 4.47], "Sn74": [5.42, 10.11, 5.88], "Sn75": [8.55, 0.32, 6.21], "Sn77": [1.48, 6.83, 3.76], "Sn79": [10.55, 4.84, 7.67], "Sn80": [4.7, 6.28, 5.94], "Sn84": [8.98, 9.12, 3.53], "Sn85": [7.88, 7.19, 6.19], "Sn88": [2.36, 8.97, 5.86], "Sn100": [0.23, 7.71, 8.27], "Sn103": [4.94, 8.2, 3.23], "Cl105": [6.98, 10.68, 4.11]}}, {"charge": "0", "unpaired_electrons": 1, "carriers": "some spread over the cell", "bonds_of_the_added_Cl": "Sn at 2.42, Sn at 2.63, Sn at 2.68 Å", "atoms_with_most_spin": [{"atom": "Sn84", "spin": 0.04, "from_the_added_atom_angstrom": 2.6, "bonds": "O at 1.98, O at 2.03, O at 2.04, O at 2.12, O at 2.34, Cl at 2.63 Å"}], "unpaired_electrons_tried_in_either_method": [1], "starts": {"HSE06": 5, "r²SCAN": 12}, "largest_force_ev_per_angstrom": 0.017, "relaxed_positions_of_atoms_that_moved_over_0.15_angstrom": {"O1": [3.03, 7.49, 2.79], "O4": [7.89, 0.68, 1.8], "O5": [6.69, 5.53, 6.0], "O12": [7.87, 3.16, 0.92], "O15": [4.04, 9.39, 4.53], "O19": [9.15, 8.48, 1.67], "O20": [4.5, 8.93, 1.43], "O29": [2.87, 6.98, 5.4], "O30": [0.86, 6.98, 1.61], "O33": [9.24, 4.88, 5.6], "O36": [6.93, 8.24, 2.86], "O46": [9.7, 10.62, 4.7], "O50": [-0.04, 9.45, 2.68], "O51": [0.74, 8.25, 4.89], "O52": [0.4, 5.16, 3.7], "O53": [10.49, 10.53, 0.28], "O56": [4.72, 1.03, 5.31], "O58": [3.73, 3.34, 4.7], "O62": [3.85, 9.85, 7.02], "O63": [9.01, 7.31, 4.48], "Sn74": [5.42, 10.12, 5.88], "Sn75": [8.56, 0.32, 6.21], "Sn77": [1.48, 6.83, 3.77], "Sn80": [4.71, 6.28, 5.94], "Sn84": [9.0, 9.11, 3.54], "Sn85": [7.88, 7.21, 6.2], "Sn88": [2.36, 8.96, 5.87], "Sn100": [0.22, 7.7, 8.26], "Sn103": [4.95, 8.2, 3.22], "Cl105": [6.97, 10.68, 4.11]}}, {"charge": "−1", "unpaired_electrons": 0, "carriers": "some spread over the cell", "bonds_of_the_added_Cl": "Sn at 2.42, Sn at 2.65, Sn at 2.69 Å", "unpaired_electrons_tried_in_either_method": [0, 2], "starts": {"HSE06": 1, "r²SCAN": 24}, "largest_force_ev_per_angstrom": 0.016, "relaxed_positions_of_atoms_that_moved_over_0.15_angstrom": {"O1": [3.02, 7.49, 2.8], "O4": [7.9, 0.68, 1.79], "O12": [7.87, 3.16, 0.91], "O15": [4.03, 9.39, 4.53], "O19": [9.15, 8.47, 1.66], "O20": [4.5, 8.93, 1.43], "O29": [2.87, 6.98, 5.4], "O30": [0.86, 6.97, 1.6], "O33": [9.27, 4.85, 5.62], "O36": [6.92, 8.23, 2.86], "O46": [9.71, 10.64, 4.7], "O50": [-0.02, 9.44, 2.68], "O51": [0.73, 8.24, 4.92], "O52": [0.41, 5.15, 3.7], "O53": [10.49, 10.53, 0.28], "O56": [4.72, 1.04, 5.3], "O58": [3.73, 3.34, 4.7], "O62": [3.86, 9.85, 7.03], "O63": [9.02, 7.29, 4.47], "Sn74": [5.42, 10.12, 5.87], "Sn75": [8.56, 0.32, 6.21], "Sn77": [1.47, 6.83, 3.78], "Sn80": [4.71, 6.27, 5.94], "Sn84": [9.01, 9.1, 3.54], "Sn85": [7.88, 7.22, 6.2], "Sn88": [2.36, 8.96, 5.87], "Sn103": [4.94, 8.2, 3.22], "Cl105": [6.97, 10.68, 4.1]}}]}